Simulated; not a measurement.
{"film": "hydrogenated amorphous silicon carbonitride (SiCN:H) with 21% H", "guest": "Ni", "charge": "0", "method": "Plane-wave PAW DFT in our DFT code, at Γ, in fixed periodic cells with one added atom of the guest. Many starts were proposed by a learned potential, and r²SCAN found every structure here, with a cutoff of 330 eV, coarse grids and a held total spin. Energies are single points at those structures, with a free spin and the program's search for lower electronic states, in r²SCAN, r²SCAN+rVV10 and PBEsol at 570 eV, and in HSE06 and DD-PBE0 at 510 eV. (The cutoffs are smooth, and the program's warnings quote their upper ends, 10% higher.) Another method may prefer another site, spin or path than r²SCAN's. DD-PBE0 is PBE0 with 1/ε∞ of exact exchange, here 0.23. A full shell with a wide gap was tested for a magnetic state only in r²SCAN. There is no spin–orbit coupling, and no thermal or zero-point term. A cell's highest filled and lowest empty Kohn–Sham levels are given where they lie at the guest, shifted for its images, which can put them outside the gap.", "cells": "The film is modelled by 5 periodic cells, with no surface, which were chosen from 12 for a low energy and a wide gap. Each was built from chosen groups, with no dangling bond, by Wooten, Winer and Weaire's bond switching on our own rough springs, at a chosen 2.35 g/cm³, so its chemistry is assumed, and a deposited film has more defects. The learned potential PET-MAD-S 1.6 then relaxed each, with or without a brief anneal, and kept whichever of 60 or more local disturbances lowered it, and r²SCAN+rVV10 relaxed it to zero stress. This record uses 2 of them. Once relaxed, the first has one twofold N.", "check_against_measurements": "This film and charge haven't been checked. In the method's main check, which it missed, singly charged ions' barriers in SiO₂ and As₂Se₃ were about a quarter too low. Six looser comparisons were from 56% too low to 31% too high, and four disputed or doubtful measurements were missed by factors of 2 to 9.", "known_errors": "Cells' barriers scatter by a median 21% of their mean. A missed chain leaves a barrier too high, and a missed site too low. Searched twice as hard from another seed, 11 barriers under 2.8 eV moved by a mean of 7% (37% at worst). Higher ones are usually too high: 11 moved by a mean of 12% (39% at worst), mostly downwards. The RPA, at r²SCAN's structures, differed from 113 full shells' barriers by a mean of 4%, and VASP's r²SCAN from 14 barriers by 1%. In cells four times as large, 9 barriers at charge +1 moved by a mean of 1.4%, and 3 other saddles weren't found again. Real films have rarer and deeper traps, and other defects, than a few small cells do.", "film_alone": {"atoms_in_a_cell": {"Si": 46, "N": 32, "C": 26, "H": 28}, "density_g_per_cm3": 2.51, "r²SCAN_permittivity_at_Γ_as_a_median_of_three_cells": {"static": 7.48, "optical": 4.29}, "gap_at_Γ_eV": {"r²SCAN": 3.16, "r²SCAN+rVV10": 3.14, "PBEsol": 2.68, "HSE06": 3.91, "DD-PBE0": 4.5}, "flaws_summed_over_these_cells": {"N with 2 bonds": 1, "C with 5 bonds": 1, "Si with 5 bonds": 1, "N with 4 bonds": 1}}, "definitions": "A cell's barrier is the highest top on the lowest chain of hops found that takes the guest from its lowest site to a site at least 10 Å away, and counts from the lowest site. The search, in r²SCAN, pulled the guest from the low sites in many directions, ran elastic bands between some of them, converged the saddles that mattered, and relaxed to both sides of each. The other methods were run only at the first site and r²SCAN's one or two highest tops, so they can miss their own highest. It's that atom's own barrier, with no field and no other defect. The charge is the whole cell's, and the barrier has no correction for its images. The film's strain energy is that of its atoms as they stand, with the guest taken away, over the untouched film. Its lasting change compares the last site with the first, each emptied and relaxed. Two of the film's atoms count as bonded up to 0.33 Å over their covalent radii's sum, unless both are Si, Ge, B or P and they share two or more N, O or C neighbours. A bond is listed as broken or made only if their distance also changes by over 0.5 Å, and a metal's contacts with metals, Si or Ge aren't listed.", "this_charge's_mean_energy_over_the_stablest_at_mid-gap_eV": {"r²SCAN": 0.26, "HSE06": 0.23}, "mean_barrier_eV": {"r²SCAN": 2.34, "r²SCAN+rVV10": 2.34, "PBEsol": 2.16, "HSE06": 2.24, "DD-PBE0": 2.24}, "methods_spread_percent_of_r²SCAN's": 8, "methods_agree_on_the_cells'_order": true, "rates": {"about": "log₁₀ of the rate a second of such a move, from each method's mean barrier, with an assumed prefactor of 10¹³ a second, no field, and the film and the charge unchanged. An error of 0.2 eV is 1.5 powers of ten at 400 °C.", "100 °C": {"r²SCAN": -18.6, "r²SCAN+rVV10": -18.6, "PBEsol": -16.2, "HSE06": -17.3, "DD-PBE0": -17.3, "r²SCAN's_slowest_and_fastest_cells": [-20.1, -17.2]}, "400 °C": {"r²SCAN": -4.5, "r²SCAN+rVV10": -4.5, "PBEsol": -3.2, "HSE06": -3.8, "DD-PBE0": -3.8, "r²SCAN's_slowest_and_fastest_cells": [-5.3, -3.8]}}, "by_cell": {"cell 1": {"search": "8 paths that a learned potential proposed, 632 pulls (182 of them drawing together atoms of the film that had lost a bond) and 9 bands met 251 sites and 88 converged saddles, in 24,312 force calls, of which the last 3,916 gained little or nothing.", "barrier_eV": {"r²SCAN": 2.24, "r²SCAN+rVV10": 2.24, "PBEsol": 2.1, "HSE06": 2.18, "DD-PBE0": 2.17}, "r²SCAN": {"lowest_site": {"film's_bonds_changed": {"broken": {"Si–C": 2, "Si–N": 4, "Si–H": 1}, "made": {"Si–N": 4, "Si–C": 1, "Si–H": 1}}, "neighbours_Å": "N 2.08, C 2.13, Si 2.15, Si 2.20, N 2.30", "guest's_Bader_charge_e": -0.2, "cell's_moment_μB": 0, "highest_filled_level": {"over_the_film's_valence_edge_eV": 0.51, "share_on_the_guest": 0.58}, "lowest_empty_level": {"over_the_film's_valence_edge_eV": 2.49, "share_on_the_guest": 0.33}, "film's_strain_energy_eV": -0.89, "atoms_within_3.6_Å_of_the_guest_xyz": "N -0.33 0.46 -2.00; C 1.01 -0.50 1.80; Si 2.06 0.59 0.09; Si 0.27 1.80 -1.24; N -2.21 0.63 -0.14; H -1.86 1.40 0.42; H 1.75 -0.81 -1.75; Si -0.38 0.26 2.64; N -1.94 -0.26 2.27; H -0.25 1.75 2.44; N 2.89 -0.95 0.19; Si -2.89 -0.54 0.92; Si -0.75 -0.94 -2.84; C 2.13 1.66 -1.53; Si 2.04 -1.96 1.30; C -0.61 3.36 -0.59; C 2.64 1.78 1.38; H 1.84 2.48 1.59; N 1.33 -3.24 0.29; Si 2.46 0.17 -2.58; N -2.21 -1.64 -2.30"}, "highest_top": {"distance_from_the_lowest_site_Å": 10.2, "film's_bonds_changed_since_then": "none", "neighbours_Å": "N 1.94, N 2.11, Si 2.16, C 2.50", "guest's_Bader_charge_e": 0.11, "cell's_moment_μB": 0, "highest_filled_level": {"over_the_film's_valence_edge_eV": 1.67, "share_on_the_guest": 0.81}, "film's_strain_energy_eV": -1.86, "atoms_within_3.6_Å_of_the_guest_xyz": "N 0.24 1.87 -0.49; N 0.93 -0.78 1.72; Si 1.96 -0.87 0.22; C 0.98 -2.06 -1.04; Si 0.30 2.51 1.18; Si -1.34 2.09 -1.30; C 2.93 0.68 -0.25; Si 1.97 2.02 -1.11; H -1.42 1.19 -2.47; N -2.63 1.78 -0.12; Si 1.49 0.40 2.88; Si 0.01 -1.84 -2.70; N -1.05 2.23 2.21; H 1.94 -2.32 -1.53; C 1.75 2.04 2.15; Si 0.80 -2.28 2.59; H -1.88 -0.52 2.98"}, "hops": [{"top_eV": 1.24, "neighbours_at_the_top_Å": "H 1.77, N 2.13, C 2.15, Si 2.21, Si 2.23", "next_site_eV": 0.74, "neighbours_there_Å": "H 1.59, C 1.87, H 1.97, Si 2.33", "guest_moves_Å": 2.6, "film's_largest_move_Å": 0.4, "lesser_sites_passed": 1}, {"top_eV": 1.23, "neighbours_at_the_top_Å": "H 1.67, C 1.83, H 1.94, Si 2.56", "next_site_eV": 0.64, "neighbours_there_Å": "C 1.87, H 1.95, N 2.01, Si 2.23", "guest_moves_Å": 1.2, "film's_largest_move_Å": 1.6, "lesser_sites_passed": 1}, {"top_eV": 2.21, "neighbours_at_the_top_Å": "H 1.45, N 2.08, Si 2.15, N 2.54, Si 2.75", "next_site_eV": 1.87, "neighbours_there_Å": "H 1.50, N 2.11, N 2.13, Si 2.15", "guest_moves_Å": 2.4, "film's_largest_move_Å": 1.8, "lesser_sites_passed": 2}, {"top_eV": 2.2, "neighbours_at_the_top_Å": "H 1.62, C 1.84, Si 2.20", "next_site_eV": 1.61, "neighbours_there_Å": "H 1.58, C 1.86, Si 2.18", "guest_moves_Å": 4.6, "film's_largest_move_Å": 1.8, "lesser_sites_passed": 3}, {"top_eV": 2.14, "neighbours_at_the_top_Å": "H 1.65, H 2.08, N 2.08, Si 2.28", "next_site_eV": 1.35, "neighbours_there_Å": "C 1.99, N 2.00, Si 2.21, Si 2.42", "guest_moves_Å": 2.2, "film's_largest_move_Å": 1.1}, {"top_eV": 2.24, "neighbours_at_the_top_Å": "N 1.94, N 2.11, Si 2.16, C 2.50", "next_site_eV": 2.01, "neighbours_there_Å": "N 1.92, N 1.92, Si 2.25, Si 2.35", "guest_moves_Å": 1.5, "film's_largest_move_Å": 0.2}], "film's_bonds_changed_at_the_end": "none", "lasting_change_in_the_film_eV": 0.0}}, "cell 2": {"search": "10 paths that a learned potential proposed, 234 pulls and 10 bands met 100 sites and 39 converged saddles, in 10,426 force calls, of which the last 4,012 gained little or nothing.", "barrier_eV": {"r²SCAN": 2.45, "r²SCAN+rVV10": 2.44, "PBEsol": 2.22, "HSE06": 2.31, "DD-PBE0": 2.31}, "r²SCAN": {"lowest_site": {"film's_bonds_changed": {"broken": {"Si–N": 1, "Si–C": 1}}, "neighbours_Å": "H 1.65, C 2.04, Si 2.24, Si 2.34", "guest's_Bader_charge_e": -0.02, "cell's_moment_μB": 0, "highest_filled_level": {"over_the_film's_valence_edge_eV": 0.13, "share_on_the_guest": 0.59}, "lowest_empty_level": {"over_the_film's_valence_edge_eV": 1.41, "share_on_the_guest": 0.27}, "film's_strain_energy_eV": 0.59, "atoms_within_3.6_Å_of_the_guest_xyz": "H -1.06 0.75 -1.02; C 1.52 -1.00 0.91; Si -1.17 -1.28 1.42; Si 2.17 -0.52 -0.72; H 0.25 0.62 2.48; H -2.06 1.42 0.84; Si -0.92 0.47 -2.56; N 0.79 0.68 -2.89; Si 0.89 -2.79 0.98; N 0.06 -3.06 -0.55; H 1.36 2.26 1.72; H -0.35 2.32 2.21; H -3.13 0.81 -0.41; N 2.05 -1.75 -1.87; N -0.82 -1.21 -2.95; N -2.48 -2.23 0.61; C -2.98 1.60 0.30; Si 2.10 -0.48 2.63; N 0.90 0.55 3.26; C -2.16 -0.57 2.74; C -0.32 -2.69 2.28; C 3.32 0.89 -0.85"}, "highest_top": {"distance_from_the_lowest_site_Å": 5.8, "film's_bonds_changed_since_then": {"made": {"Si–N": 1, "Si–C": 1}}, "neighbours_Å": "H 1.78, C 1.98, Si 2.19, Si 2.73", "guest's_Bader_charge_e": 0.08, "cell's_moment_μB": 0, "highest_filled_level": {"over_the_film's_valence_edge_eV": 0.96, "share_on_the_guest": 0.7}, "lowest_empty_level": {"over_the_film's_valence_edge_eV": 2.24, "share_on_the_guest": 0.32}, "film's_strain_energy_eV": 0.62, "atoms_within_3.6_Å_of_the_guest_xyz": "H -0.69 0.80 -1.43; C -1.50 -0.53 1.18; Si -0.79 1.36 1.52; H -2.21 -0.53 0.35; Si 2.11 0.13 1.74; Si -0.73 2.37 -1.28; C 0.60 0.98 2.58; C -0.31 2.90 0.39; Si -0.98 -2.31 1.57; N 3.10 0.09 0.14; H 1.32 2.01 -2.27; N 0.60 -2.65 2.02"}, "hops": [{"top_eV": 1.26, "top_is": "the highest point of a pull or a band, as no saddle converged", "neighbours_at_the_top_Å": "H 1.60, N 1.98, Si 2.14, N 2.50", "next_site_eV": 1.02, "neighbours_there_Å": "H 1.58, N 1.84, H 2.14, Si 2.21", "guest_moves_Å": 2.1, "film's_largest_move_Å": 0.4, "lesser_sites_passed": 2}, {"top_eV": 2.15, "neighbours_at_the_top_Å": "N 1.83, H 1.86, Si 2.31", "next_site_eV": 1.55, "neighbours_there_Å": "N 1.86, Si 2.16, C 2.38", "guest_moves_Å": 2.1, "film's_largest_move_Å": 0.7}, {"top_eV": 2.45, "neighbours_at_the_top_Å": "H 1.78, C 1.98, Si 2.19, Si 2.73", "next_site_eV": 1.33, "neighbours_there_Å": "H 1.53, H 1.71, Si 2.27, Si 2.52", "guest_moves_Å": 3.1, "film's_largest_move_Å": 0.7, "lesser_sites_passed": 2}, {"top_eV": 2.1, "neighbours_at_the_top_Å": "H 1.54, H 1.83, N 1.93, Si 2.85", "next_site_eV": 1.64, "neighbours_there_Å": "H 1.80, C 1.96, Si 2.14, Si 2.38, Si 2.44, N 2.52", "guest_moves_Å": 2.1, "film's_largest_move_Å": 0.9}, {"top_eV": 2.31, "neighbours_at_the_top_Å": "C 1.90, Si 2.09, C 2.24, Si 2.38, Si 2.47, Si 2.48, C 2.58", "next_site_eV": 2.08, "neighbours_there_Å": "C 1.91, Si 2.08, C 2.10, Si 2.14, C 2.29, Si 2.29", "guest_moves_Å": 1.6, "film's_largest_move_Å": 0.5}, {"top_eV": 2.39, "neighbours_at_the_top_Å": "C 1.92, H 2.08, Si 2.12, C 2.13, Si 2.13, Si 2.15, C 2.36", "next_site_eV": 1.17, "neighbours_there_Å": "H 1.70, C 1.83, Si 2.18, Si 2.66", "guest_moves_Å": 1.6, "film's_largest_move_Å": 0.8}], "film's_bonds_changed_at_the_end": {"broken": {"Si–C": 1}, "made": {"Si–N": 1, "Si–C": 1}}, "lasting_change_in_the_film_eV": 0.0}}}, "doubts": ["Some of these results are doubtful; see the notes after them."], "notes_on_the_results": {"doubts": ["At the lowest site in cell 1, the guest binds to or undoes a flaw of the cell's own (C with 5 bonds, N with 2 bonds), which may hold some of the charge, and may be rarer in a real film.", "At the lowest site in cell 2, the guest binds to or undoes a flaw of the cell's own (N with 4 bonds), which may hold some of the charge, and may be rarer in a real film."]}, "run_times": ["further relaxations at one charge, in r²SCAN at the searches' cutoff, in our DFT code, 2 runs (133 atoms): 117 to 161 s each on one H100.", "a stretch of the search for hops, in r²SCAN at the searches' cutoff, in our DFT code, 4 runs (133 atoms): 364 to 2,282 s each on one H100.", "searches for saddles and their ends with a learned potential, and not DFT, 4 runs (133 atoms): 189 to 543 s each on one shared H100.", "saddles from proposed paths, in r²SCAN at the searches' cutoff, in our DFT code, 2 runs (133 atoms): 170 to 243 s each on one H100.", "single points in r²SCAN, with the search for lower states, in our DFT code, 7 runs (132 to 133 atoms): 111 to 652 s each on 8 vCPUs (AMD EPYC 9755).", "single points in r²SCAN, then r²SCAN+rVV10, then PBEsol, with the search for lower states, in our DFT code, 6 runs (133 atoms): 210 to 419 s each on 8 vCPUs (AMD EPYC 9755).", "single points in HSE06, then DD-PBE0, with the search for lower states, in our DFT code, 6 runs (133 atoms): 28 to 73 s each on one H100.", "relaxations of the film with the guest taken out, in r²SCAN at the searches' cutoff, in our DFT code, 2 runs (132 atoms): 125 to 300 s each on 4 vCPUs (AMD EPYC 9755).", "bands that could complete a lower chain, in r²SCAN at the searches' cutoff, in our DFT code (133 atoms): 32 s on one H100."]}